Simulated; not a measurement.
{"formula": "RhPd12Cu3", "space_group": "P4/mmm", "property": "electric field gradients and quadrupole couplings", "method": {"name": "r²SCAN", "program": "our DFT code", "known_error": "In our tests on 74 crystals, none a known magnet or with a U, 83 quadrupole couplings lay typically 10% from the measured ones, but small ones can be far off, and in four salts with nearly degenerate d orbitals Fe's Mössbauer splittings were mostly 1.6 to 3 times too large."}, "notes": ["The gradients are for atoms at rest. Vzz is the tensor's principal value of largest size. A coupling is the size of eQVzz/h, for the isotope's tabulated quadrupole moment Q (Stone, IAEA, INDC(NDS)-0833, 2021). A site's number counts its element's sites in the structure's order.", "The gradients are those of the magnetic state, whose order, uneven filling of the orbitals or slight distortion can give a site a gradient or an asymmetry that the structure's symmetry forbids. Where it makes a site's atoms differ, the largest is given. An NQR line leaves out the hyperfine field of that order, which would split it.", "The remaining notes are on the crystal's structure and ground state.", "r²SCAN can give a metal moments that are too large, or that the real one lacks, and can choose the wrong order."], "caution": "Some of these results are doubtful; see the notes after them.", "values": {"sites": {"Rh": {"Vzz_1e21_V_per_m2": -1.54, "asymmetry": 0.0}, "Pd1": {"Vzz_1e21_V_per_m2": -2.85, "asymmetry": 0.0, "isotope": "105Pd", "quadrupole_coupling_size_MHz": 45.5, "highest_NQR_line_MHz": 13.7}, "Pd2": {"Vzz_1e21_V_per_m2": 1.81, "asymmetry": 0.0, "isotope": "105Pd", "quadrupole_coupling_size_MHz": 28.8, "highest_NQR_line_MHz": 8.65}, "Pd3": {"Vzz_1e21_V_per_m2": 0.97, "asymmetry": 0.0, "isotope": "105Pd", "quadrupole_coupling_size_MHz": 15.5, "highest_NQR_line_MHz": 4.66}, "Pd4": {"Vzz_1e21_V_per_m2": 0.66, "asymmetry": 0.97, "isotope": "105Pd", "quadrupole_coupling_size_MHz": 10.5, "highest_NQR_line_MHz": 2.79}, "Pd5": {"Vzz_1e21_V_per_m2": 1.19, "asymmetry": 0.2, "isotope": "105Pd", "quadrupole_coupling_size_MHz": 18.9, "highest_NQR_line_MHz": 5.64}, "Cu1": {"Vzz_1e21_V_per_m2": 0.07, "asymmetry": 0.0, "Vzz_axis": "along c", "isotope": "63Cu", "quadrupole_coupling_size_MHz": 0.372, "highest_NQR_line_MHz": 0.186}, "Cu2": {"Vzz_1e21_V_per_m2": 0.28, "asymmetry": 0.0, "Vzz_axis": "along c", "isotope": "63Cu", "quadrupole_coupling_size_MHz": 1.5, "highest_NQR_line_MHz": 0.748}}}, "structure": {"cell": {"a": 3.857, "c": 15.38}, "sites": [["Rh", "1a", 0, 0, 0], ["Pd", "1c", 0.5, 0.5, 0], ["Pd", "1d", 0.5, 0.5, 0.5], ["Pd", "2h", 0.5, 0.5, 0.2522], ["Pd", "4i", 0, 0.5, 0.1278], ["Pd", "4i", 0, 0.5, 0.3762], ["Cu", "1b", 0, 0, 0.5], ["Cu", "2g", 0, 0, 0.2527]], "relaxed_in": "r²SCAN", "starting_structure": "a calculated one from the Alexandria database"}, "ground_state": {"method": "r²SCAN", "program": "our DFT code", "energy_above_hull_meV_per_atom": 21, "magnetic_order": "ferromagnetic", "kind_of_order_is_decided_in_this_method": false}, "notes_on_the_results": {"notes": ["At Cu1, a coarser mesh of k-points changes the gradient by 12%.", "By Löwdin's projections, Cu1's d orbitals hold 9.77 electrons, and dxy + dx²−y² − (dxz + dyz)/2 − dz² is 0.00, with z along the axis of Vzz; Cu2's d orbitals hold 9.78 electrons, and dxy + dx²−y² − (dxz + dyz)/2 − dz² is 0.00, with z along the axis of Vzz. These counts move charge from anions to cations, so they compare only between sites with like neighbours, and to about 0.03 electron. A positive imbalance makes Vzz more positive, but uneven p orbitals, which aren't counted, often outweigh it.", "The gradient at Pd1, Pd2, Pd3, Pd4 and Pd5 is what is left of large parts that cancel. In our repeats of gradients over 0.3 × 10²¹ V/m² that passed our other checks, our DFT code's and VASP's sizes differed by over a quarter at 3 of 36 sites of Pd and 12 of 55 of Pt.", "At Rh, Pd1, Pd2, Pd3, Pd4 and Pd5, a coarser mesh of k-points may change the gradient by up to a quarter, or by 0.04 × 10²¹ V/m² where it is small.", "Where the asymmetry is near 1, Vzz's sign and axis say little.", "The remaining notes are on the crystal's structure and ground state.", "The magnetic order is undecided, since the lowest states are too close to rank with confidence.", "The ground state leaves out spin–orbit coupling, which is strong on Rh, and can change or remove the moments, and with them the order and any gap."]}, "run_times": {"this_property": ["Our DFT code, r²SCAN single point with electric field gradients, 2 runs (16 atoms, spin-polarised): 55 s (392 k-points) and 1.7 min (864 k-points) on 16 vCPUs (Intel Xeon).", "Our DFT code, r²SCAN single point (16 atoms, 1,152 k-points, spin-polarised): 4.6 min on 16 vCPUs (Intel Xeon).", "Together these used 1.9 vCPU-hours."]}}